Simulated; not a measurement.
{"formula": "Ca2MgAsN", "space_group": "P4/mmm", "property": "optical response and colour of a metal", "method": {"name": "r²SCAN", "program": "dft", "known_error": "In our tests on 21 metals, its reflectance near 633 nm missed the measured one by 4 percentage points in the median, but by 19 to 28 in copper, TiN and AuAl₂, and in an earlier test by 38 in VN."}, "notes": ["The spectrum is that of independent particles, without local fields or spin–orbit coupling. The free electrons' damping isn't calculated, but taken as 0.1 eV. The transitions between bands are smeared by 0.1 eV, and their lifetimes, which would smooth peaks and dips, are left out.", "A reflectance is a flat surface's at normal incidence, and the colour is that of its mirror reflection in daylight. They and ε are means over polarisations. The film is free-standing and has that mean ε, and the sunlight is AM1.5G. The sphere is far smaller than the wavelength, and a value for a range is a mean over photon energy."], "caution": "Some of these results are doubtful; see the notes after them.", "structure": {"cell": {"a": 4.79, "c": 4.173}, "sites": [["Ca", "2e", 0, 0.5, 0.5], ["Mg", "1a", 0, 0, 0], ["As", "1c", 0.5, 0.5, 0], ["N", "1b", 0, 0, 0.5]], "relaxed_in": "r²SCAN", "starting_structure": "a calculated one from the Alexandria database"}, "values": {"unscreened_plasma_energy_of_free_electrons_eV": null, "polarisation_of_plasmon_and_onset": "none, as they are those of the mean ε", "lowest_plasmon_eV": null, "interband_onset_eV": null, "reflectance_percent": {"450 nm": 32, "550 nm": 28, "633 nm": 27, "650 nm": 27}, "permittivity_at_633_nm": {"ε1": 9.5, "ε2": 2.3}, "interband_ε2": {"0.5 eV": 2.5, "0.75 eV": 2.4, "1 eV": 2.3, "1.25 eV": 2.2, "1.5 eV": 2.2, "2 eV": 2.4, "3 eV": 6.3, "5 eV": 8.3}, "colour_CIELAB": {"L*": 60, "a*": 1, "b*": -6, "C*": 6}, "sunlight_absorbed_by_an_opaque_piece_percent": 72, "daylight_through_a_10_nm_film_percent": 64, "width_of_hyperbolic_range_eV": 0.0, "absorption_of_a_small_sphere_in_water_um2_per_um3": {"400 to 700 nm": 4.2, "700 to 1350 nm": 1.9}, "mean_interband_ε2_from_800_to_2500_nm": 2.3}, "ground_state": {"method": "r²SCAN", "program": "dft", "energy_above_hull_meV_per_atom": 40, "magnetic_order": "none"}, "notes_on_the_results": {"notes": ["In this method it is a semimetal, whose few free carriers depend on how the Fermi level is smeared. Their plasma energy comes out about 0.3 eV, which is too rough to count as a value, and the plasmon gets none either.", "Up to 8 eV, the mean ε₂ of the transitions between bands has local peaks of 15 at 3.6 eV and 11 at 5.4 eV. It is already over 1 at 0.3 eV, the lowest energy that is looked at, so no onset is given.", "At 633 nm, depending on the polarisation, it reflects 28% across c and 24% along c, a contrast of 4 points.", "The absorption of a small sphere of it in water has no strong, clear peak between 0.5 and 5 eV, but rises to 48 μm² per μm³ by 5 eV. The sphere's plasmon needs ε₁ near −3.5 and a small ε₂.", "From 4.12 eV to 4.76 eV, ε₁ is negative for one polarisation and positive for another. But to count as hyperbolic it has to be larger in size than ε₂ in both, and no such range is 0.05 eV wide. Within that stretch it comes nearest at 4.36 eV, where ε is −2.5 + 9.4i across c and 4.9 + 8.7i along c.", "The remaining notes are on the crystal's structure and ground state.", "The ground state's bands, in r²SCAN, touch or overlap only slightly, and that functional can close a real gap."]}, "run_times": {"this_property": ["r²SCAN single point with independent-particle optics (5 atoms, 320 k-points, 39 empty bands): 5.4 min on 4 vCPUs (AMD EPYC)."]}}